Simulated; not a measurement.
{"formula": "LiPaVO5", "space_group": "C2/c", "property": "effective masses", "method": {"name": "r²SCAN without spin–orbit coupling or phonons, as the bare bands' conductivity masses, averaged over each edge's carriers at 300 K", "program": "The DFT code and BoltzTraP2 26.3.1", "known_error": "We have no test on magnets or on f bands, whose masses depend strongly on the functional."}, "notes": ["A carrier's mass is the harmonic mean over directions.", "The distance to the next band is the least at one k-point, among the states within 0.1 eV of the edge.", "A density-of-states mass is that of one band with both spins which would hold as many carriers.", "The moments are held in their order, which a real crystal may have lost at 300 K. Another order, even of nearly the same energy, can halve or double a heavy mass.", "In reality an actinide's 5f bands are much changed by spin–orbit coupling and by correlation, which are left out, so the figures for any edge that is made of them are only a rough guide.", "Coordinates of k are in the reciprocal axes of the conventional cell.", "The remaining notes are on the crystal's structure and ground state.", "Few compounds of Pa have been made, so a missing competing phase is likelier than usual.", "r²SCAN can choose the wrong magnetic order, or give one to a crystal that really has none."], "caution": "Some of these results are doubtful; see the notes after them.", "structure": {"cell": {"a": 8.289, "b": 8.486, "c": 8.085, "beta": 121.85}, "sites": [["Li", "4e", 0, 0.3184, 0.25], ["Pa", "4a", 0, 0, 0], ["V", "4e", 0, 0.6338, 0.25], ["O", "4e", 0, 0.0887, 0.25], ["O", "8f", 0.0034, 0.2489, 0.9321], ["O", "8f", 0.1891, 0.4934, 0.3345]], "relaxed_in": "r²SCAN", "starting_structure": "a calculated one from the Alexandria database"}, "values": {"electron_mass_mₑ": 2.9, "electron_masses_by_direction_mₑ": {"along b": 1.8, "at 14° from the normal to the bc plane": 2.6, "at 14° from c": 11}, "electron_density_of_states_mass_mₑ": 2.0, "effective_density_of_conduction_states_at_300_K_per_cm3": 7.2e+19, "conduction_bottom_at": "zone-boundary point k = (0, 1, 0)", "distance_to_the_next_conduction_band_of_its_spin_eV": 0.0, "distance_to_the_conduction_bottom_of_the_other_spin_eV": 0.51, "hole_mass_mₑ": 2.8, "hole_masses_by_direction_mₑ": {"along b": 1.7, "at 8° from a": 2.7, "at 8° from the normal to the ab plane": 7.9}, "hole_density_of_states_mass_mₑ": 1.7, "effective_density_of_valence_states_at_300_K_per_cm3": 5.4e+19, "valence_top_at": "zone-boundary point k = (0, 1, 0)", "distance_to_the_next_valence_band_of_its_spin_eV": 0.03, "distance_to_the_valence_top_of_the_other_spin_eV": "over 3"}, "ground_state": {"method": "r²SCAN", "program": "dft", "energy_above_hull_meV_per_atom": 118, "magnetic_order": "ferromagnetic"}, "notes_on_the_results": {"notes": ["Holes, whose edge lies at the zone-boundary point k = (0, 1, 0): 1.74 mₑ along b, 2.68 at 8° from a and 7.93 at 8° from the normal to the ab plane, with a harmonic mean of 2.79. Their density-of-states mass, that of one band with both spins which would hold as many carriers as all their valleys do, is 1.67 mₑ. At the edge's own wavevector, the next band of its spin lies 0.18 eV lower. Among the states within 0.1 eV of the edge, that vertical distance falls to about 0.03 eV. The other spin's edge lies about 3.21 eV lower.", "The gap of these bands, 0.20 eV, is well under HSE06's, 2.25, but HSE06 can overstate the gaps of such compounds, so either may be the nearer.", "The real crystal may be a metal, without these band edges.", "The remaining notes are on the crystal's structure and ground state.", "Without a U, the gap in r²SCAN of a compound with moments on an open d shell can be several times too narrow."]}, "run_times": {"this_property": ["r²SCAN single point with band energies, 5 runs (16 atoms, 288 k-points, spin-polarised): from 38 s (bands at 85 k-points) to 96 s (bands at 320 k-points) on 16 vCPUs (Intel Xeon), summing to 5.3 min.", "BoltzTraP2, band interpolation and Boltzmann transport (16 atoms, 4 bands, 395 irreducible k-points): 4 s on 4 vCPUs (AMD EPYC).", "Together these used 85 vCPU-minutes."]}}